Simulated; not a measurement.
{"formula": "CaYRh2", "space_group": "P4/mmm", "property": "electric field gradients and quadrupole couplings", "method": {"name": "r²SCAN", "program": "dft", "known_error": "In our tests on 74 crystals, 83 quadrupole couplings of various elements lay typically 10% from the measured ones, and within 25% four times in five, though small ones can be far off."}, "notes": ["The gradients are for atoms at rest. Vzz is the tensor's principal value of largest size. A coupling is the size of eQVzz/h, for the isotope's tabulated quadrupole moment Q (Stone, IAEA, INDC(NDS)-0833, 2021)."], "caution": "Some of these results are doubtful; see the notes after them.", "structure": {"cell": {"a": 3.403, "c": 6.859}, "sites": [["Ca", "1a", 0, 0, 0], ["Y", "1b", 0, 0, 0.5], ["Rh", "2h", 0.5, 0.5, 0.2653]], "relaxed_in": "r²SCAN", "starting_structure": "a calculated one from the Alexandria database"}, "values": {"sites": {"Ca": {"Vzz_1e21_V_per_m2": -0.56, "asymmetry": 0.0, "Vzz_axis": "along c", "isotope": "43Ca", "quadrupole_coupling_size_MHz": 0.554, "highest_NQR_line_MHz": 0.119}, "Y": {"Vzz_1e21_V_per_m2": 1.34, "asymmetry": 0.0}, "Rh": {"Vzz_1e21_V_per_m2": -0.04, "asymmetry": 0.0}}}, "ground_state": {"method": "r²SCAN", "program": "dft", "energy_above_hull_meV_per_atom": 18, "magnetic_order": "none"}, "notes_on_the_results": {"notes": ["At Y and Rh, a coarser mesh of k-points may change the gradient by up to a quarter, or by 0.04 × 10²¹ V/m² where it is small.", "The remaining notes are on the crystal's structure and ground state.", "Learned potentials relaxed some other structures of this formula and put them higher, and DFT didn't calculate them, so one may still be lower."]}, "run_times": {"this_property": ["r²SCAN single point with electric field gradients (4 atoms, 12,672 k-points): 15 s on 16 vCPUs (AMD EPYC).", "r²SCAN single point with electric field gradients (4 atoms, 5,054 k-points): 22 s on 4 vCPUs (AMD EPYC).", "Together these used 5.5 vCPU-minutes."]}}